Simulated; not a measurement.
{"formula": "In2GeS4", "space_group": "Pnma", "property": "point defect", "of": {"defect": "Ge on In's site", "site": ["In", "4c", 0.1247, 0.25, 0.6371]}, "method": {"name": "HSE06 supercell at one k-point, with the atoms held where r²SCAN left them after a search in PBEsol, and corrected for its size", "program": "VASP 6.6.1, with our DFT code for the band gap and the permittivities, and pydefect 0.10.1 for the correction"}, "notes": ["Charges from +1 to −1 were calculated, in a supercell of 84 atoms whose images lie 11.7 Å apart. There, at one mean-value k-point, away from Γ, VASP relaxed twelve defect structures with PBEsol, and then, with r²SCAN, the best at each charge that the defect held. A relaxation stops, often at its first step in the second functional, once it is predicted to gain under 4 meV more in the first or 8 meV in the second, and that gain is counted. One that runs out of steps may have up to 50 meV left. The size correction (after Kumagai and Oba) uses a static permittivity of 13 to 21 by axis. Of two sites it is on the one that is lowest at a charge of +1, by 0.33 eV in PBEsol. Its other charges were started only there, and on another site its levels may differ.", "Only the nearest neighbours are listed, so longer bonds may be left out."], "structure": {"cell": {"a": 12.707, "b": 3.891, "c": 12.839}, "sites": [["In", "4c", 0.0711, 0.25, 0.0955], ["In", "4c", 0.1247, 0.25, 0.6371], ["Ge", "4c", 0.3189, 0.25, 0.8662], ["S", "4c", 0.0889, 0.25, 0.4478], ["S", "4c", 0.265, 0.25, 0.1877], ["S", "4c", 0.3803, 0.25, 0.4741], ["S", "4c", 0.4673, 0.25, 0.7421]], "relaxed_in": "r²SCAN", "starting_structure": "a guess, made by putting other elements into another crystal's structure, and relaxing or resizing it with learned potentials"}, "values": {"host_band_gap_eV": 1.29, "stable_charges": [1, -1], "transition_levels": [{"charges": "+1/-1", "above_valence_band_eV": 0.85, "below_conduction_band_eV": 0.45}]}, "ground_state": {"method": "r²SCAN", "program": "our DFT code", "energy_above_hull_meV_per_atom": 43, "magnetic_order": "none"}, "notes_on_the_results": {"notes": ["VASP then ran HSE06 on four of the defect's structures and on the perfect cell, with the atoms held. Those are the states that were stable in r²SCAN or might become so, and the hybrid hasn't tested any other charge. The valence-band top is the perfect cell's highest level, moved by r²SCAN's step from its k-point to the true top, and the gap of 1.3 eV is HSE06's by our DFT code.", "As the Fermi level rises through the gap, the defect's charge goes from +1 to −1. (+1/−1) lies 0.85 eV above the valence-band top and 0.45 eV below the conduction-band bottom. It takes more than one electron at once (negative U), and there the charge 0 lies 0.25 eV higher.", "Counting from the valence-band top, the study from r²SCAN's energies, in the same gap, has (+1/−1) at 0.80 eV.", "At a charge of +1, it has 4 S at 2.25 to 2.30 Å, where In had 4 S at 2.47 to 2.53 Å. At a charge of −1, it has 4 S at 2.50 to 2.78 Å, where In had 4 S at 2.47 to 2.53 Å.", "The remaining notes are on the crystal's structure and ground state.", "At its size, the gap in r²SCAN is typically 20 to 40% too narrow, by our tests, and can be under half the real one."], "on_the_method": {"known_error": "This sort of defect wasn't checked systematically, but donors' levels deeper than 0.1 eV were 0.3 eV from measured ones on average, and anion vacancies' 0.5 eV."}}, "run_times": {"this_property": ["Our DFT code, r²SCAN single point (28 atoms, 20 k-points): 21 s on 4 vCPUs (AMD EPYC).", "Our DFT code, HSE06 single point (28 atoms, 24 k-points): 3.4 min on 32 vCPUs (AMD EPYC).", "Our DFT code, r²SCAN single point with band energies (28 atoms, 32 k-points, bands at 4 k-points): 24 s on 4 vCPUs (AMD EPYC).", "Our DFT code, r²SCAN DFPT Γ-point phonons, permittivity and Born charges with their ground state (28 atoms, 40 k-points, 176-point k-mesh for the density and further k-points of its own for the field's response): 5.3 min on 16 vCPUs (AMD EPYC).", "pydefect, finite-size charge corrections, 18 runs: 2 to 4 s each on 4 vCPUs (Intel Xeon), summing to 50 s.", "Its runs, timed or not, include those on the perfect crystal, and the semilocal search for the defect's structures."]}}